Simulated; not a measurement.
{"formula": "RaTe2O6", "space_group": "Cmcm", "property": "refractive index and optical absorption", "method": {"name": "r²SCAN by independent particles, moved to HSE06's gap, without excitons, local fields, phonons or spin–orbit coupling", "program": "dft", "known_error": "In our tests on 54 crystals with direct gaps over 1.2 eV, it missed the refractive index measured below the gap by 3% on average, while Abbe numbers were about a quarter too high, and absorption near the edge was often only half the measured."}, "notes": ["If p, d or f levels of Te form a band edge, spin–orbit coupling mixes them, which can brighten a weak or forbidden transition, though not one that parity forbids.", "The onsets share the error of HSE06's gap. In our tests on 150 semiconductors to which it gave 1 to 4 eV, HSE06 missed the measured gap by 0.3 eV on average, and was up to about 1 eV too narrow in ionic ones.", "The remaining notes are on the crystal's structure and ground state.", "Nearly all the compounds of Ra from which the hull is built are copies of like elements' compounds, so a missing competing phase is likelier than usual.", "The gap in r²SCAN is typically 20 to 30% too narrow, by our tests."], "structure": {"cell": {"a": 5.632, "b": 13.166, "c": 7.372}, "sites": [["Ra", "4c", 0, 0.2806, 0.25], ["Te", "4a", 0, 0, 0], ["Te", "4c", 0, 0.5832, 0.25], ["O", "4c", 0, 0.7221, 0.25], ["O", "4c", 0, 0.9525, 0.25], ["O", "16h", 0.2355, 0.1023, 0.0461]], "relaxed_in": "r²SCAN", "starting_structure": "a guess, made by putting other elements into another crystal's structure, with its cell estimated from like compounds, by learned potentials and a fit to DFT's volumes"}, "values": {"refractive_index_at_long_wavelengths": 2.0, "electronic_permittivity": 4.02, "refractive_index_at_589_nm": 2.05, "refractive_index_at_589_nm_by_polarisation": {"along a": 2.1, "along b": 1.98, "along c": 2.07}, "birefringence_at_long_wavelengths": 0.101, "birefringence_at_589_nm": 0.117, "abbe_number": 27, "onset_of_direct_absorption_at_1_per_μm_eV": 4.16, "onset_above_band_gap_eV": 0.85, "onset_of_direct_absorption_at_10_per_μm_eV": 4.21, "direct_absorption_at_589_nm_per_μm": 0, "efficiency_of_an_ideal_solar_cell_0.5_μm_thick_by_direct_absorption_percent": 0.0}, "ground_state": {"method": "r²SCAN", "program": "dft", "energy_above_hull_meV_per_atom": 0, "magnetic_order": "none"}, "notes_on_the_results": {"notes": ["Every transition is moved up by 1.04 eV, which makes the least direct gap 3.96 eV, as in HSE06. The band gap in HSE06 is 3.31 eV, and without phonons nothing is absorbed between the two.", "The transition across r²SCAN's least direct gap, at Γ, is forbidden or nearly so: its Kane energy 2|p|²/m is under 0.01 eV. The first transition at that point whose mean Kane energy is 1 eV or more lies 0.48 eV higher.", "The polarisations' onsets lie close together: their spread, from where one reaches 1 per μm to where all do, is 0.07 eV.", "Up to 11 eV, the mean ε₂, smoothed by 0.1 eV, has peaks of 1.8 at 4.6 eV, 4.1 at 7.1 eV and 4.8 at 10.2 eV."]}, "run_times": {"this_property": ["HSE06 single point with band energies (18 atoms, 45 k-points, bands at 4 k-points): 21 s on 32 vCPUs (Intel Xeon).", "r²SCAN single point with independent-particle optics, 2 runs (18 atoms, 72 k-points): 38 s (1 k-point for the optics, 40 empty bands) and 14 min (68 empty bands, k·p interpolation between the k-points) on 4 vCPUs (Intel Xeon).", "Together these used 69 vCPU-minutes."]}}